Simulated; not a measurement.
{"formula": "BaCa2Ag", "space_group": "Cmcm", "property": "relaxed structure and formation energy", "method": {"name": "r²SCAN", "program": "dft", "known_error": "On alloys and other crystals with few anions or none in our tests, it missed measured formation enthalpies by 0.05 eV per atom and volumes by 1.5% on average. Its competing phases and elements may have used any of our builds. Put on one zero, their energies agreed within 0.13 meV per atom in nine of ten, but about one magnetic run in fifty ended in another state."}, "notes": ["A learned potential took the relaxation's first steps, and DFT finished it. No distortion of lower symmetry was looked for, except any that an order of spins or orbitals brings, so the crystal may be unstable against one.", "The hull is built from a list of measured and predicted phases of these elements, in the same method. Most of those were relaxed by a learned potential and then loosely by DFT, which in a few left the potential's cell as it was.", "In our tests the cohesive energies of 22 transition metals missed by 0.4 eV per atom on average, and a compound carries its elements' errors in proportion.", "The states at the Fermi level are averaged over about 0.1 eV.", "The formation energy is relative to bcc Ba, fcc Ca and fcc Ag.", "Our list of phases has no other structure of this formula, so none was compared."], "caution": "Some of these results are doubtful; see the notes after them.", "structure": {"cell": {"a": 4.652, "b": 13.132, "c": 10.234}, "sites": [["Ba", "4c", 0, 0.0617, 0.25], ["Ca", "8f", 0, 0.3482, 0.0627], ["Ag", "4c", 0, 0.7635, 0.25]], "relaxed_in": "r²SCAN", "before_relaxation": {"source": "a calculated one from the Alexandria database", "space_group": "Cmcm", "cell": {"a": 4.746, "b": 13.147, "c": 9.942}, "sites": [["Ba", "4c", 0, 0.0602, 0.25], ["Ca", "8f", 0, 0.3481, 0.0591], ["Ag", "4c", 0, 0.7658, 0.25]]}}, "values": {"formation_energy_eV_per_atom": -0.14, "energy_above_hull_meV_per_atom": 34, "cohesive_energy_eV_per_atom": 2.41, "band_gap_eV": 0.0, "states_at_fermi_level_per_eV_per_atom": 0.9, "unenhanced_sommerfeld_coefficient_mJ_per_K2_per_mol_of_atoms": 2.11, "density_g_per_cm3": 3.46, "volume_Å3_per_atom": 39.08, "magnetic_order": "ferromagnetic", "kind_of_order_is_decided_in_this_method": false, "net_moment_μB_per_formula_unit": 0.28, "dimensions_of_bonding": 3, "is_polar": false, "nearest_neighbours_Å": {"Ca–Ag": 3.21, "Ba–Ag": 3.53}, "neighbours": {"Ba": "3 Ag (2 at 3.53 and 1 at 3.92 Å) and 10 Ca (4 at 4.12, 4 at 4.13 and 2 at 4.22 Å)", "Ca": "3 Ag (2 at 3.21 and 1 at 3.52 Å), 3 Ca (2 at 3.70 and 1 at 3.83 Å) and 5 Ba (2 at 4.12, 2 at 4.13 and 1 at 4.22 Å) [1 more Ca at 4.19 Å]", "Ag": "6 Ca (4 at 3.21 and 2 at 3.52 Å) and 3 Ba (2 at 3.53 and 1 at 3.92 Å)"}, "lowest_mixture_of_other_formulas": [{"formula": "Ca5Ag3", "space_group": "I4/mcm", "share_of_atoms": 0.5, "formation_energy_eV_per_atom": -0.257, "structure_is_from": "the Materials Project"}, {"formula": "Ca3Ag", "space_group": "Pnma", "share_of_atoms": 0.25, "formation_energy_eV_per_atom": -0.178, "structure_is_by_analogy": true}, {"formula": "Ba", "share_of_atoms": 0.25}], "energy_above_that_mixture_meV_per_atom": 34}, "notes_on_the_results": {"notes": ["The relaxed crystal is itself among the listed phases, one from Alexandria.", "The magnetic order is undecided, since no order with opposed spins was tried. DFT often gives a metal weak moments that the real one lacks, so this one's may not be real."]}, "run_times": {"relaxation_and_ground_state": ["The learned potential PET-MAD, first guess at the structure, which DFT may not use (8 atoms): 14 s on 4 vCPUs (Intel Xeon).", "r²SCAN single point, 4 runs (8 atoms): from 10 s (120 k-points, light settings) to 87 s (120 k-points, spin-polarised, light settings) on 4 vCPUs (AMD EPYC), summing to 2.7 min.", "r²SCAN relaxation, 4 runs (8 atoms): from 12 s (144 k-points, 6 steps) to 62 s (288 k-points, spin-polarised, 4 steps) on 16 vCPUs (AMD EPYC), summing to 2.4 min.", "r²SCAN single point with band energies (8 atoms, 288 k-points, bands at 166 k-points, spin-polarised): 45 s on 16 vCPUs (AMD EPYC).", "Together these used 62 vCPU-minutes."]}}